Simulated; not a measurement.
{"formula": "Sn4SBr6", "space_group": "C2/m", "property": "electric field gradients and quadrupole couplings", "method": {"name": "r²SCAN+rVV10", "program": "dft", "known_error": "In our tests on 74 crystals, 83 quadrupole couplings of various elements lay typically 10% from the measured ones, and within 25% four times in five, though small ones can be far off."}, "notes": ["The gradients are for atoms at rest. Vzz is the tensor's principal value of largest size. A coupling is the size of eQVzz/h, for the isotope's tabulated quadrupole moment Q (Stone, IAEA, INDC(NDS)-0833, 2021). A site's number counts its element's sites in the structure's order.", "Spin–orbit coupling is left out, which can move the gradients at and beside Sn. In our tests it moved some heavy elements' by next to nothing, and Bi's in Bi₂Se₃ by over half.", "The remaining notes are on the crystal's structure and ground state.", "The gap of a halide in r²SCAN+rVV10 is typically 25 to 35% too narrow, by our tests."], "caution": "Some of these results are doubtful; see the notes after them.", "values": {"sites": {"Sn1": {"Vzz_1e21_V_per_m2": 3.63, "asymmetry": 0.3}, "Sn2": {"Vzz_1e21_V_per_m2": -15.5, "asymmetry": 0.48}, "Sn3": {"Vzz_1e21_V_per_m2": -13.0, "asymmetry": 0.12}, "Sn4": {"Vzz_1e21_V_per_m2": -5.76, "asymmetry": 0.35}, "S": {"Vzz_1e21_V_per_m2": -1.93, "asymmetry": 0.9, "isotope": "33S", "quadrupole_coupling_size_MHz": 3.23, "highest_NQR_line_MHz": 1.82}, "Br1": {"Vzz_1e21_V_per_m2": -12.8, "asymmetry": 0.52, "Vzz_axis": "at 74° to its shortest bond (to Sn)", "isotope": "79Br", "quadrupole_coupling_size_MHz": 95.2, "highest_NQR_line_MHz": 49.7}, "Br2": {"Vzz_1e21_V_per_m2": -9.49, "asymmetry": 0.91, "Vzz_axis": "at 56° to its shortest bond (to Sn)", "isotope": "79Br", "quadrupole_coupling_size_MHz": 70.8, "highest_NQR_line_MHz": 40.0}, "Br3": {"Vzz_1e21_V_per_m2": -14.3, "asymmetry": 0.09, "Vzz_axis": "at 83° to its shortest bond (to Sn)", "isotope": "79Br", "quadrupole_coupling_size_MHz": 107, "highest_NQR_line_MHz": 53.4}, "Br4": {"Vzz_1e21_V_per_m2": 11.5, "asymmetry": 0.19, "Vzz_axis": "along c", "isotope": "79Br", "quadrupole_coupling_size_MHz": 85.6, "highest_NQR_line_MHz": 43.0}, "Br5": {"Vzz_1e21_V_per_m2": -15.5, "asymmetry": 0.06, "Vzz_axis": "at 83° to its shortest bond (to Sn)", "isotope": "79Br", "quadrupole_coupling_size_MHz": 116, "highest_NQR_line_MHz": 57.8}, "Br6": {"Vzz_1e21_V_per_m2": -14.1, "asymmetry": 0.15, "Vzz_axis": "at 84° to its shortest bond (to Sn)", "isotope": "79Br", "quadrupole_coupling_size_MHz": 105, "highest_NQR_line_MHz": 52.7}}}, "structure": {"cell": {"a": 13.373, "b": 4.22, "c": 23.667, "beta": 94.47}, "sites": [["Sn", "4i", 0.0447, 0, 0.2107], ["Sn", "4i", 0.124, 0, 0.4785], ["Sn", "4i", 0.1942, 0, 0.6563], ["Sn", "4i", 0.2865, 0, 0.0835], ["S", "4i", 0.2741, 0, 0.5571], ["Br", "4i", 0.0579, 0, 0.9059], ["Br", "4i", 0.1471, 0, 0.3276], ["Br", "4i", 0.3116, 0, 0.8177], ["Br", "4i", 0.3503, 0, 0.9733], ["Br", "4i", 0.4078, 0, 0.2446], ["Br", "4i", 0.4296, 0, 0.4101]], "relaxed_in": "r²SCAN+rVV10", "starting_structure": "a guess, made by putting other elements into another crystal's structure, and relaxing or resizing it with learned potentials"}, "ground_state": {"method": "r²SCAN+rVV10", "program": "dft", "energy_above_hull_meV_per_atom": 12, "magnetic_order": "none"}, "notes_on_the_results": {"notes": ["By Löwdin's projections, Br3's p orbital along the axis of Vzz holds 1.91 electrons, and the two across it 1.74 each on average; Br5's p orbital along the axis of Vzz holds 1.91 electrons, and the two across it 1.74 each on average; Br6's p orbital along the axis of Vzz holds 1.90 electrons, and the two across it 1.75 each on average. These counts move charge from anions to cations, so they compare only between sites with like neighbours, and to about 0.03 electron. In our tests an imbalance of under 0.2 electron followed the gradient poorly.", "Where the asymmetry is near 1, Vzz's sign and axis say little."]}, "run_times": {"this_property": ["r²SCAN+rVV10 single point with electric field gradients (22 atoms, 80 k-points): 22 s on 16 vCPUs (Intel Xeon).", "r²SCAN+rVV10 single point (22 atoms, 80 k-points): 41 s on 16 vCPUs (Intel Xeon).", "Together these used 17 vCPU-minutes."]}}